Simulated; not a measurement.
{"material": "amorphous SiO₂/largely crystalline HfO₂ with an oxide layer of 75% Be and 25% Ge", "family": "dipole layers between amorphous silica and largely crystalline hafnia", "design": {"dopant": "Be", "codopant": "Ge", "share": 25}, "added_cations_1e14_per_cm2": {"Be": 5.44, "Ge": 1.81}, "method": "Learned potentials made this structure. NEP89 quenched the two films, and PET-MAD relaxed them, and then, with every mass set to 25 u, melted the middle of the stack at 5000 K, held it at 3200 K for 4.5 ps, cooled it to 1400 K in 9 ps and then to 100 K, and relaxed it. r²SCAN at 500 eV (PAW, Γ point, dipole correction) then relaxed it for up to 12 steps, towards 0.12 eV/Å. Atoms tagged 0 stayed where the potentials put them, and those tagged 2 moved as one body. The undoped stacks' and crystalline oxides' values were calculated beforehand in the DFT code, with the same PAW files. A threshold shift is the vacuum step of a blank, which is the same stack with a layer of HfO₂, less this stack's.", "check_against_measurements": "This method missed its check: for six elements, differences between mean shifts were 0.32 V off, where 0.25 was allowed and predicting no change gives 0.44. That supports a large change's direction, and not its size. The other quantities are unchecked. No measured shift was compared for Be. No measured shift was compared for Ge.", "limits": "There is no silicon channel, gate metal or fixed charge, and the layer was put at the interface by hand. The potentials have no explicit long-range electrostatics. PET-MAD's energies favour large dipoles more than r²SCAN's do, so it probably exaggerates differences between layers. The slab's free faces can set its gap. The melt's height is fixed by an assumed volume for each oxide, which the added thickness mostly repeats.", "note": "This is one small glass. Its step scatters from glass to glass by 0.6 to 1.2 V, depending on the layer, so only the mean of many is a prediction. A state's shares are as the DFT code divides it among the atoms, and another division would give other shares.", "zero_of_the_shifts": "The blank only adds HfO₂ to HfO₂, which should shift nothing, yet its vacuum step lies 0.26 ± 0.05 V from that of the stack with no layer, for an unknown cause. So the zero of these shifts is unsure by about that much, and those from the blank were mostly more negative than the measured ones.", "threshold_shift_of_all_cells_V": {"mean": 0.095, "standard_error": 0.079, "cells": 124, "mean_from_the_stack_with_no_layer": 0.355}, "r2SCAN": {"vacuum_step_hafnia_less_silica_eV": -1.829, "slab_gap_eV": 4.219, "highest_filled_state_shares": {"O": 0.95, "Si": 0.03, "Hf": 0.0, "Be": 0.02, "Ge": 0.0}, "lowest_empty_state_shares": {"O": 0.5, "Si": 0.01, "Hf": 0.28, "Be": 0.03, "Ge": 0.18}, "threshold_shift_V": -0.029, "largest_force_left_eV_per_angstrom": 0.071, "dopants": {"Be": {"effective_coordination_number": 3.25, "oxygen_bond_angstrom": 1.625, "share_of_its_oxygens_on_Si": 0.44, "share_of_its_oxygens_on_Hf": 0.56}, "Ge": {"effective_coordination_number": 4.36, "oxygen_bond_angstrom": 1.826, "share_of_its_oxygens_on_Si": 0.12, "share_of_its_oxygens_on_Hf": 0.75}}, "Si_O_Si_bridges": 42, "oxygens_on_one_Si": 12, "O_O_bonds": 0}, "structure_from_the_learned_potentials": {"cell_angstrom": [10.5, 10.5, 28.0], "elements": "O O Si O Si O O O O O Si Si O O O O O O O Si O O Si O O O O O Si O O O O Si O Si O Si O O Si O O O Si O O O Si O Si Si Si Si Si O O O O O O O O O Si Si Si Si O Si O Si Hf O O O Hf Hf O O O O O O Hf Hf O O O O O O O O O O O O O O O Hf Hf O O Hf Hf O O Hf Hf O O O Hf O O Hf Hf Hf O Hf O O O O O Hf O O Hf Hf O Hf O O O O Hf Hf O O Hf Hf Be O Be O Ge Ge Be O Be O O Be Be O O O O O", "tags": "000100110111100000111011001101010000010101100100101111111100111110000000112212212121222121111221222222112111122221221122112121122211211112121112111111111111111111", "positions_angstrom": [[3.497, 2.172, 6.258], [4.709, 10.22, 8.586], [0.591, 2.062, 8.62], [7.388, 2.571, 9.224], [2.102, 1.363, 6.269], [1.678, 7.81, 5.161], [0.741, 1.959, 10.224], [3.079, 0.924, 10.118], [9.574, 1.588, 8.277], [8.552, 0.72, 10.593], [6.743, 3.948, 9.725], [6.714, 7.756, 11.036], [5.352, 3.909, 10.592], [1.025, 2.388, 5.603], [9.637, 4.157, 6.352], [4.038, 8.484, 5.813], [7.383, 0.137, 8.228], [5.687, 0.768, 6.419], [3.57, 8.263, 12.873], [3.92, 4.433, 11.11], [9.917, 6.415, 10.63], [10.448, 8.305, 8.894], [4.546, 1.012, 9.531], [7.189, 6.676, 12.144], [1.365, 6.654, 7.541], [8.922, 6.267, 7.972], [7.867, 7.898, 9.893], [2.421, 7.924, 9.81], [2.509, 8.99, 5.919], [9.482, 10.392, 12.756], [2.26, 10.498, 5.393], [2.123, 1.315, 12.505], [4.19, 7.248, 8.189], [8.236, 1.189, 9.096], [9.948, 6.637, 5.626], [6.011, 10.142, 7.56], [7.526, 5.428, 5.932], [3.84, 7.111, 9.724], [5.747, 3.474, 6.333], [4.662, 0.097, 13.126], [4.978, 2.168, 6.873], [10.152, 0.294, 16.984], [7.742, 4.47, 10.904], [4.911, 2.234, 8.516], [9.001, 5.64, 6.48], [5.583, 8.43, 14.48], [5.216, 6.1, 6.293], [1.629, 1.094, 7.817], [7.739, 5.172, 12.366], [0.963, 3.523, 7.98], [5.001, 8.969, 13.088], [9.303, 7.165, 9.353], [5.635, 1.252, 12.394], [2.144, 1.868, 11.03], [9.905, 9.257, 13.768], [5.246, 7.415, 10.447], [3.919, 4.83, 12.723], [6.795, 4.52, 13.579], [6.573, 4.87, 8.386], [2.074, 9.091, 7.471], [6.242, 9.006, 12.0], [5.562, 1.073, 10.792], [9.464, 2.466, 12.542], [4.737, 2.431, 13.03], [8.671, 1.118, 12.144], [6.244, 4.941, 6.779], [4.938, 7.596, 6.821], [1.471, 7.997, 8.467], [6.199, 8.6, 7.093], [1.042, 6.544, 5.942], [1.518, 5.007, 5.658], [0.704, 3.779, 6.378], [9.956, 9.566, 18.63], [0.898, 8.163, 18.361], [6.414, 6.513, 21.024], [9.914, 3.99, 20.834], [6.335, 3.531, 18.752], [8.164, 5.398, 21.316], [8.16, 9.277, 22.77], [2.782, 1.399, 14.916], [6.414, 3.988, 20.832], [6.76, 10.05, 16.71], [2.914, 6.512, 21.026], [8.751, 8.987, 14.814], [4.663, 5.398, 21.316], [1.162, 0.15, 21.302], [8.167, 6.838, 22.836], [8.387, 5.025, 19.184], [9.913, 1.269, 21.016], [2.333, 10.155, 16.782], [2.991, 5.133, 17.164], [7.18, 1.248, 12.816], [10.07, 5.897, 16.967], [4.661, 9.278, 22.774], [4.664, 6.837, 22.839], [1.124, 5.084, 19.142], [6.411, 9.241, 20.821], [4.662, 4.024, 22.785], [9.914, 6.515, 21.014], [4.661, 1.582, 22.831], [9.914, 9.244, 20.818], [6.414, 7.987, 22.407], [1.853, 7.719, 13.735], [4.667, 10.136, 19.042], [2.914, 9.238, 20.82], [7.103, 8.406, 15.674], [8.241, 6.212, 17.544], [4.566, 2.714, 18.673], [8.169, 10.457, 19.205], [1.162, 5.398, 21.315], [9.914, 7.986, 22.401], [1.164, 4.024, 22.787], [1.163, 1.581, 22.833], [10.121, 3.109, 18.203], [2.914, 7.987, 22.407], [2.913, 1.265, 21.015], [0.865, 9.667, 14.498], [1.384, 6.49, 17.404], [9.914, 2.731, 22.414], [6.413, 2.731, 22.412], [7.443, 2.286, 17.78], [9.189, 2.181, 16.901], [8.162, 4.024, 22.789], [6.409, 4.971, 17.376], [2.912, 3.988, 20.831], [6.147, 7.632, 17.526], [1.916, 7.036, 15.506], [4.662, 0.149, 21.3], [1.159, 6.837, 22.836], [6.413, 1.265, 21.018], [10.176, 3.518, 14.007], [4.703, 6.178, 17.536], [8.163, 1.582, 22.835], [2.885, 3.763, 18.673], [3.369, 7.591, 18.006], [3.438, 5.637, 10.189], [1.172, 0.052, 19.253], [1.162, 9.277, 22.773], [2.763, 9.438, 18.566], [8.163, 0.152, 21.301], [4.576, 5.228, 19.226], [4.402, 3.874, 15.17], [6.519, 9.46, 18.536], [2.913, 2.731, 22.41], [10.36, 6.363, 12.117], [1.437, 6.0, 12.745], [4.973, 3.904, 13.69], [9.292, 5.219, 12.972], [2.889, 3.098, 15.501], [1.212, 0.511, 15.761], [10.018, 4.255, 19.218], [7.63, 6.332, 15.559], [3.342, 1.26, 13.438], [8.724, 3.732, 15.382], [2.206, 2.725, 17.063], [2.399, 4.902, 13.23], [7.614, 4.88, 14.946], [8.528, 8.157, 17.971], [10.425, 7.924, 12.985], [0.124, 1.89, 15.199], [1.734, 3.959, 14.319], [2.731, 3.372, 10.976]]}, "structure_after_r2SCAN": {"cell_angstrom": [10.5, 10.5, 28.0], "elements": "O O Si O Si O O O O O Si Si O O O O O O O Si O O Si O O O O O Si O O O O Si O Si O Si O O Si O O O Si O O O Si O Si Si Si Si Si O O O O O O O O O Si Si Si Si O Si O Si Hf O O O Hf Hf O O O O O O Hf Hf O O O O O O O O O O O O O O O Hf Hf O O Hf Hf O O Hf Hf O O O Hf O O Hf Hf Hf O Hf O O O O O Hf O O Hf Hf O Hf O O O O Hf Hf O O Hf Hf Be O Be O Ge Ge Be O Be O O Be Be O O O O O", "tags": "000100110111100000111011001101010000010101100100101111111100111110000000112212212121222121111221222222112111122221221122112121122211211112121112111111111111111111", "positions_angstrom": [[3.497, 2.172, 6.258], [4.709, 10.22, 8.586], [0.591, 2.062, 8.62], [7.395, 2.565, 9.229], [2.102, 1.363, 6.269], [1.678, 7.81, 5.161], [0.755, 1.951, 10.22], [3.108, 0.926, 10.104], [9.574, 1.588, 8.277], [8.57, 0.677, 10.57], [6.751, 3.942, 9.71], [6.748, 7.681, 11.001], [5.358, 3.873, 10.559], [1.025, 2.388, 5.603], [9.637, 4.157, 6.352], [4.038, 8.484, 5.813], [7.383, 0.137, 8.228], [5.687, 0.768, 6.419], [3.627, 8.23, 12.668], [3.936, 4.412, 11.074], [9.968, 6.35, 10.572], [10.448, 8.305, 8.894], [4.573, 1.01, 9.527], [7.25, 6.657, 12.161], [1.365, 6.654, 7.541], [8.922, 6.267, 7.972], [7.899, 7.843, 9.877], [2.433, 7.906, 9.806], [2.509, 8.99, 5.919], [9.584, 10.353, 12.694], [2.26, 10.498, 5.393], [2.16, 1.245, 12.471], [4.19, 7.248, 8.189], [8.236, 1.189, 9.096], [9.948, 6.637, 5.626], [6.011, 10.142, 7.56], [7.526, 5.428, 5.932], [3.844, 7.074, 9.719], [5.747, 3.474, 6.333], [4.729, 0.045, 13.075], [4.978, 2.168, 6.873], [10.392, 0.127, 16.779], [7.755, 4.485, 10.866], [4.911, 2.234, 8.516], [9.001, 5.64, 6.48], [5.6, 8.314, 14.348], [5.216, 6.1, 6.293], [1.629, 1.094, 7.817], [7.801, 5.144, 12.341], [0.963, 3.523, 7.98], [5.042, 8.921, 12.974], [9.334, 7.138, 9.337], [5.712, 1.199, 12.355], [2.157, 1.845, 11.016], [10.033, 9.179, 13.645], [5.283, 7.277, 10.438], [4.004, 4.818, 12.68], [6.845, 4.425, 13.513], [6.573, 4.87, 8.386], [2.074, 9.091, 7.471], [6.281, 8.976, 11.897], [5.626, 1.036, 10.757], [9.51, 2.427, 12.493], [4.804, 2.383, 12.958], [8.735, 1.068, 12.114], [6.244, 4.941, 6.779], [4.938, 7.596, 6.821], [1.471, 7.997, 8.467], [6.199, 8.6, 7.093], [1.042, 6.544, 5.942], [1.518, 5.007, 5.658], [0.704, 3.779, 6.378], [10.223, 9.371, 18.414], [1.168, 7.966, 18.165], [6.681, 6.32, 20.777], [10.181, 3.797, 20.587], [6.556, 3.374, 18.498], [8.43, 5.204, 21.069], [8.426, 9.084, 22.523], [2.939, 1.342, 14.816], [6.681, 3.795, 20.585], [6.975, 9.863, 16.504], [3.18, 6.319, 20.779], [8.896, 8.857, 14.691], [4.93, 5.205, 21.069], [1.429, -0.043, 21.055], [8.434, 6.645, 22.589], [8.622, 4.849, 18.933], [10.18, 1.076, 20.769], [2.561, 9.992, 16.558], [3.179, 4.931, 16.943], [7.25, 1.164, 12.809], [10.306, 5.755, 16.677], [4.928, 9.085, 22.527], [4.93, 6.644, 22.592], [1.34, 4.891, 18.904], [6.677, 9.048, 20.574], [4.928, 3.831, 22.538], [10.18, 6.322, 20.767], [4.928, 1.389, 22.584], [10.18, 9.051, 20.572], [6.681, 7.794, 22.16], [1.955, 7.652, 13.574], [4.931, 9.926, 18.816], [3.18, 9.045, 20.573], [7.208, 8.23, 15.431], [8.491, 6.049, 17.302], [4.798, 2.54, 18.448], [8.443, 10.287, 18.963], [1.429, 5.205, 21.068], [10.18, 7.792, 22.154], [1.431, 3.831, 22.54], [1.43, 1.388, 22.586], [10.263, 2.908, 17.987], [3.18, 7.794, 22.16], [3.179, 1.072, 20.768], [1.008, 9.561, 14.351], [1.619, 6.308, 17.183], [10.18, 2.538, 22.167], [6.68, 2.538, 22.166], [7.577, 2.055, 17.568], [9.328, 1.969, 16.705], [8.429, 3.831, 22.542], [6.665, 4.748, 17.039], [3.178, 3.795, 20.584], [6.379, 7.429, 17.3], [2.15, 6.896, 15.298], [4.928, -0.044, 21.053], [1.425, 6.644, 22.589], [6.68, 1.072, 20.771], [10.281, 3.471, 13.927], [4.936, 5.955, 17.199], [8.43, 1.389, 22.588], [3.13, 3.586, 18.477], [3.629, 7.384, 17.71], [3.417, 5.591, 10.138], [1.445, -0.144, 19.014], [1.428, 9.084, 22.526], [3.035, 9.235, 18.306], [8.43, -0.042, 21.054], [4.858, 5.068, 18.94], [4.566, 3.825, 15.088], [6.794, 9.253, 18.32], [3.18, 2.538, 22.163], [10.435, 6.296, 12.043], [1.5, 5.906, 12.64], [5.1, 3.863, 13.594], [9.36, 5.16, 12.911], [3.034, 3.048, 15.4], [1.41, 0.42, 15.605], [10.242, 4.06, 18.984], [7.802, 6.212, 15.345], [3.427, 1.212, 13.339], [8.812, 3.587, 15.286], [2.348, 2.56, 16.939], [2.486, 4.86, 13.181], [7.645, 4.692, 14.91], [8.759, 7.952, 17.849], [10.519, 7.853, 12.84], [0.273, 1.801, 15.036], [1.86, 3.903, 14.263], [2.739, 3.352, 11.017]]}, "run_times": ["melt and quench of 2 cells with the learned potential PET-MAD, 64 runs (162 atoms): 2,275 to 5,627 s each on 4 vCPUs (AMD EPYC, Intel Xeon).", "r²SCAN relaxation, 128 runs (162 atoms): 109 to 960 s each on 16 vCPUs (AMD EPYC, Intel Xeon).", "HSE06 single point, 4 runs (162 atoms): 334 to 816 s each on 16 vCPUs (AMD EPYC, Intel Xeon)."]}